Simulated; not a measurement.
{"formula": "VIrSi", "space_group": "P-6m2", "property": "Bader charges", "method": {"name": "r²SCAN, with Bader's analysis of the density", "program": "our DFT code", "known_error": "In our tests on over 100 crystals, our DFT code's and VASP's mean charges of an element differed by 0.01 e in the median, and by about 0.3 e at most, in perchlorates, where our DFT code's match a calculation with all the electrons."}, "notes": ["A Bader charge is not an oxidation state: in a salt it's usually smaller, and in an alloy it also counts how the atoms share the space.", "Our own script averages the atoms' charges, and gives any maximum of the density on a bond between two like atoms of a non-metal or metalloid to those atoms.", "Electrons between the atoms, as in an electride, count as an atom's unless the density has a maximum there.", "The values leave out spin–orbit coupling."], "caution": "The crystal's structure or ground state is in some doubt; see the notes after the results.", "values": {"mean_charges_e": {"V": 1.19, "Ir": -1.71, "Si": 0.52}, "mean_basin_volumes_Å3": {"V": 9.5, "Ir": 19.7, "Si": 11.6}}, "structure": {"cell": {"a": 4.126, "c": 2.773}, "sites": [["V", "1a", 0, 0, 0], ["Ir", "1d", "1/3", "2/3", 0.5], ["Si", "1f", "2/3", "1/3", 0.5]], "relaxed_in": "r²SCAN", "starting_structure": "a calculated one from the Alexandria database"}, "ground_state": {"method": "r²SCAN", "program": "our DFT code", "energy_above_hull_meV_per_atom": 136, "magnetic_order": "antiferromagnetic"}, "notes_on_the_results": {"notes": ["The remaining notes are on the crystal's structure and ground state.", "The crystal lies 136 meV per atom above another structure of this formula, one built by analogy with a form of MnIrSi, in space group Pnma.", "Only some starts reach its moments, and DFT often gives such a metal moments that the real one lacks, so this one's may not be real."]}, "run_times": {"this_property": ["Our DFT code, r²SCAN single point with Bader charges (6 atoms, 1,296 k-points, spin-polarised): 69 s on 4 vCPUs (AMD EPYC)."]}}